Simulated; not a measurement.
{"formula": "Au(SeO3)Cl", "space_group": "P-1", "property": "band gap under pressure", "method": {"name": "r²SCAN+rVV10, from cells of slightly less and more volume with the shape and atoms relaxed, at 0 K", "program": "dft", "known_error": "In our tests of r²SCAN on nine mostly stiff crystals without moments, the gap's dE/d ln V was on average 1.0 eV from the measured one and its dE/dP 7 meV per GPa, though a soft crystal's error per GPa can be many times that."}, "notes": ["Its molecules, chains or layers are only weakly bound to one another, so the modulus, and any slope per GPa, is rough.", "The slopes leave out spin–orbit coupling, which can change them.", "The remaining notes are on the crystal's structure and ground state.", "In our tests on compounds of Rh, Ir, Pd, Pt or Au with oxygen or a halogen, the gap in r²SCAN+rVV10 was typically 30 to 50% narrower than HSE06's, which may itself be too wide."], "caution": "Some of these results are doubtful; see the notes after them.", "structure": {"cell": {"a": 4.171, "b": 9.725, "c": 10.543, "alpha": 80.25, "beta": 87.65, "gamma": 86.92}, "sites": [["Au", "1a", 0, 0, 0], ["Au", "1b", 0, 0, 0.5], ["Au", "2i", 0.003, 0.5801, 0.1864], ["Se", "2i", 0.2212, 0.7134, 0.8982], ["Se", "2i", 0.3072, 0.1337, 0.7263], ["Cl", "2i", 0.2719, 0.1992, 0.432], ["Cl", "2i", 0.357, 0.497, 0.654], ["O", "2i", 0.0288, 0.7628, 0.2457], ["O", "2i", 0.0864, 0.0043, 0.6831], ["O", "2i", 0.0695, 0.3982, 0.1261], ["O", "2i", 0.0886, 0.1706, 0.0699], ["O", "2i", 0.3447, 0.6468, 0.0502], ["O", "2i", 0.3766, 0.0459, 0.8788]], "relaxed_in": "r²SCAN+rVV10", "starting_structure": "a measured one from the Crystallography Open Database"}, "values": {"gap_slope_with_pressure_meV_per_GPa": -44.2, "gap_slope_with_log_volume_eV": 0.95, "least_direct_gap_slope_with_log_volume_eV": 0.41, "hydrostatic_bulk_modulus_GPa": 21.6}, "ground_state": {"method": "r²SCAN+rVV10", "program": "dft", "energy_above_hull_meV_per_atom": 0, "band_gap_eV": 1.7, "band_gap_with_spin_orbit_eV": 1.71, "magnetic_order": "none"}, "notes_on_the_results": {"notes": ["With 2% less and more volume (steps of 0.02 in ln V), and the shape and atoms relaxed, the pressure changes by +0.47 and −0.39 GPa, which is a bulk modulus of 21.6 GPa. Each 1% of volume changes a by 0.52%, b by 0.14% and c by 0.23%, and the angles too.", "The r²SCAN+rVV10 gap changes by −20 meV when squeezed and by +18 meV when stretched, so dE/d ln V is 0.95 eV and dE/dP is −44.2 meV per GPa.", "The least direct gap changes by −10 meV when squeezed and by +7 meV when stretched, so its dE/d ln V is 0.41 eV and its dE/dP is −19.1 meV per GPa.", "A slope of under 1 eV in the volume is within the method's error, so even its sign is unsure."]}, "run_times": {"this_property": ["r²SCAN+rVV10 relaxation in a fixed cell, 9 runs (24 atoms, 96 k-points): from 29 s (1 step) to 74 s (6 steps) on 16 vCPUs (AMD EPYC), summing to 9.3 min.", "r²SCAN+rVV10 single point with band energies, 3 runs (24 atoms, 24 k-points, bands at 45 k-points): 13 to 24 s each on 16 vCPUs (AMD EPYC), summing to 52 s.", "Together these used 2.7 vCPU-hours."]}}